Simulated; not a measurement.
{"formula": "Na10SrSn12", "space_group": "I-43m", "property": "piezoelectric response", "method": {"name": "r²SCAN, from the Berry phases and stresses of strained cells, the Born charges and the vibrations at Γ, at 0 K", "program": "dft", "known_error": "In our tests of r²SCAN on three crystals like wurtzite, d₃₃ was 2 to 20% from the measured one, and a soft crystal's coefficients, or those whose electrons' and atoms' parts largely cancel, can be much further off."}, "notes": ["The coefficients are the independent ones of one domain, in Voigt's notation, with x along a and y in the plane of a and b. e is for a held strain, and d for a free crystal. Both change sign in the inverted crystal.", "The values leave out spin–orbit coupling."], "structure": {"cell": {"a": 11.261}, "sites": [["Na", "8c", 0.1941, 0.1941, 0.1941], ["Na", "12d", 0.25, 0.5, 0], ["Sr", "2a", 0, 0, 0], ["Sn", "24g", 0.0917, 0.0917, 0.7202]], "relaxed_in": "r²SCAN", "starting_structure": "a measured one from the Crystallography Open Database"}, "values": {"largest_longitudinal_e_C_per_m2": 0.19, "largest_longitudinal_d_pC_per_N": 5.7, "largest_shear_d_pC_per_N": 10.0, "size_of_hydrostatic_d_pC_per_N": 0.0, "largest_longitudinal_g_mV_m_per_N": 36.9, "largest_thickness_coupling_k2_percent": 0.5, "largest_shear_thickness_coupling_k2_percent": 1.0, "largest_clamped_film_e31f_C_per_m2": 0.16, "largest_harvesting_figure_GPa": 0.17, "e_C_per_m2": {"e14": -0.16}, "d_pC_per_N": {"d14": -10.0}, "elastic_constants_GPa": {"C11": 34.2, "C12": 17.8, "C44": 16.3}}, "ground_state": {"method": "r²SCAN", "program": "dft", "energy_above_hull_meV_per_atom": 0, "magnetic_order": "none"}, "notes_on_the_results": {"notes": ["The longitudinal e is largest in size along [111], at −0.19 C/m². Of that, +0.11 comes from the electrons with the atoms held, and −0.30 from the atoms' shifts.", "A plate's most nearly longitudinal thickness vibration has a coupling k² of up to 0.5%, with the plate's normal along [111]. Along it, the static permittivity with the cell held is 17.4, and the stiffness against stretching is 45 GPa. A shear thickness vibration's k² is up to 1.0%, with the normal along [110]. Its motion is along (x, y, z) = (0.00, 0.00, 1.00), with an e of 0.16 C/m² in size and a stiffness at zero field of 16.3 GPa. The static permittivity along that normal is 17.4.", "In a film that its substrate holds in the plane, the transverse coefficient e₃₁,f, which is the charge on its faces for a stretch in the plane, is up to 0.16 C/m² in size, with the film's normal along [001]. With that normal, e₃₁,f is −0.16 C/m² for a stretch along (x, y, z) = (0.71, 0.71, 0.00), against +0.16 for one across that. Of the −0.16, +0.09 comes from the electrons with the atoms held, and −0.25 from the atoms' shifts. The harvesting figure e₃₁,f²/ε is up to 0.17 GPa, with the normal along [001], where the film's relative permittivity is 17.4.", "In size, the largest longitudinal d is 5.7 pC/N, along [111]. The largest voltage coefficient g of a plate with electrodes on its faces, which is d over the free crystal's permittivity, both along its normal, is 36.9 mV m/N, along [111]. The largest shear coefficient of any cut is 10.0 pC/N in size, with the field along [001], and the shear in the plane normal to the field. The crystal isn't polar, so an equal pressure on all sides gives no polarisation.", "The remaining notes are on the crystal's structure and ground state.", "At its size, the gap in r²SCAN is typically 20 to 40% too narrow, by our tests, and can be under half the real one."]}, "run_times": {"this_property": ["r²SCAN DFPT Γ-point phonons, permittivity and Born charges with their ground state (23 atoms, 32 k-points, 108-point k-mesh for the density and further k-points of its own for the field's response): 2.3 min on 16 vCPUs (AMD EPYC).", "r²SCAN single point with Berry-phase polarisation (23 atoms, 5×5×5 k-mesh): 40 s on 4 vCPUs (AMD EPYC).", "r²SCAN single point with Berry-phase polarisation, 2 runs (23 atoms, 5×5×5 k-mesh): 40 to 81 s each on 16 vCPUs.", "Together these used 72 vCPU-minutes."]}}